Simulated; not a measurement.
{"formula": "YPdIn2", "space_group": "Cmcm", "property": "electric field gradients and quadrupole couplings", "method": {"name": "r²SCAN", "program": "our DFT code", "known_error": "In our tests on 74 crystals, 83 quadrupole couplings of various elements lay typically 10% from the measured ones, and within 25% four times in five, though small ones can be far off."}, "notes": ["The gradients are for atoms at rest. Vzz is the tensor's principal value of largest size. A coupling is the size of eQVzz/h, for the isotope's tabulated quadrupole moment Q (Stone, IAEA, INDC(NDS)-0833, 2021).", "Spin–orbit coupling is left out, which can move the gradients at and beside In. In our tests it moved some heavy elements' by next to nothing, and Bi's in Bi₂Se₃ by over half.", "The gradient at Pd is what is left of large parts that cancel. In our repeats of gradients over 0.3 × 10²¹ V/m² that passed our other checks, our DFT code's and VASP's sizes differed by over a quarter at 3 of 36 sites of Pd and 12 of 55 of Pt."], "caution": "Some of these results are doubtful; see the notes after them.", "values": {"sites": {"Y": {"Vzz_1e21_V_per_m2": 4.9, "asymmetry": 0.87}, "Pd": {"Vzz_1e21_V_per_m2": 3.19, "asymmetry": 0.82, "isotope": "105Pd", "quadrupole_coupling_size_MHz": 50.9, "highest_NQR_line_MHz": 13.9}, "In": {"Vzz_1e21_V_per_m2": 7.81, "asymmetry": 0.06, "Vzz_axis": "along b", "isotope": "115In", "quadrupole_coupling_size_MHz": 146, "highest_NQR_line_MHz": 24.3}}}, "structure": {"cell": {"a": 4.507, "b": 10.574, "c": 7.388}, "sites": [["Y", "4c", 0, 0.0746, 0.25], ["Pd", "4c", 0, 0.792, 0.25], ["In", "8f", 0, 0.3625, 0.0492]], "relaxed_in": "r²SCAN", "starting_structure": "a calculated one from the Alexandria database"}, "ground_state": {"method": "r²SCAN", "program": "our DFT code", "energy_above_hull_meV_per_atom": 8, "magnetic_order": "none"}, "notes_on_the_results": {"notes": ["Among the atoms of In, Vzz lies along 2 different directions.", "By Löwdin's projections, In's p orbital along the axis of Vzz holds 0.71 electrons, and the two across it 0.82 each on average. These counts move charge from anions to cations, so they compare only between sites with like neighbours, and to about 0.03 electron. In our tests an imbalance of under 0.2 electron followed the gradient poorly.", "At Y and Pd, a coarser mesh of k-points may change the gradient by up to a quarter, or by 0.04 × 10²¹ V/m² where it is small.", "Where the asymmetry is near 1, Vzz's sign and axis say little.", "The remaining notes are on the crystal's structure and ground state.", "The crystal lies 8 meV per atom above another structure of this formula, one built by analogy with a form of TbPdIn₂, in space group I4mm."]}, "run_times": {"this_property": ["Our DFT code, r²SCAN single point with electric field gradients, 2 runs (8 atoms): 9 s (1,080 k-points) and 18 s (2,240 k-points) on 16 vCPUs (AMD EPYC).", "Our DFT code, r²SCAN single point (8 atoms, 540 k-points): 30 s on 4 vCPUs (AMD EPYC).", "Together these used 9.2 vCPU-minutes."]}}